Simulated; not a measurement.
{"material": "Si₀.₅Ge₀.₅/Si₀.₉₃₇₅Sn₀.₀₆₂₅ on Si(001)", "family": "junctions of silicon, germanium and tin", "design": {"substrate": "Si", "face": "001", "first": "Si0.5Ge0.5", "second": "Si0.9375Sn0.0625"}, "junction": "Si₀.₅Ge₀.₅/Si₀.₉₃₇₅Sn₀.₀₆₂₅ on Si(001)", "substrate": "Si", "face": "001", "method": "VASP. Each layer is strained to the substrate's lattice and relaxed in r²SCAN+rVV10. Its band edges are HSE06's, plus the shift that spin–orbit coupling gives the valence edge in r²SCAN. A superlattice of the two, relaxed in r²SCAN, lines them up. An alloy's conduction edge is the centre of its lowest unfolded valley. Its valence edge comes from the centre of its cell's three top levels, split again by the standard three-band formula, with its parents' calculated splitting under this strain and the cell's own strength of spin–orbit coupling.", "check_against_measurements": {"summary": "Against 19 measured junctions on (001), the barrier for holes missed by 0.10 eV on average, which passed narrowly. Most were measured by only one laboratory each, 17 have pure silicon as one side, and only three differ in tin, by up to 10%. The four barriers for electrons all join silicon to alloys with at most 35% germanium, so those in germanium-rich or tin alloys are unchecked, as are junctions of germanium with its tin alloys, the (110) face and the gaps.", "properties": {"barrier for holes": {"bar": "met", "least_change_taken_as_resolved": "0.2 eV"}, "barrier for electrons": {"bar": "missed, with only four measured junctions against the six needed, though those were 0.05 eV off on average", "least_change_taken_as_resolved": "0.2 eV"}}}, "limits": "The atoms are at rest and the interfaces abrupt. Each layer is taken as coherent and uniform, whether or not it could be grown so. This method's gaps are mostly too small, by up to about 0.3 eV in cubic III–V compounds, 0.5 in cubic II–VI ones and 0.9 in ZnO, so it can close a narrow gap that is really open. Against the centre of the top levels in cells of 256 atoms, in r²SCAN without spin–orbit coupling, an alloy's valence edge was mostly within 0.04 eV, but up to 0.12 too low in alloys of very unlike anions, whose highest, partly localised level lay up to 0.18 above it. The small cell also mixes the valleys, so the conduction edge can lie 0.3 eV above the cell's lowest level, and is then uncertain by about 0.1.", "definition": "A barrier is the step in energy that a carrier meets in passing from the first layer into the second, as the mean of the superlattice's two interfaces. For electrons it is the second layer's conduction edge less the first's, and for holes the first layer's valence edge less the second's.", "barriers_eV": {"HSE06": {"electrons": -0.202, "holes": 0.251}, "HSE06 with spin–orbit coupling": {"electrons": -0.202, "holes": 0.267}}, "alignment_as_calculated": "of type II, with electrons in the second layer and holes in the first, whose edges lie 0.58 eV apart", "first_layer": {"material": "Si0.5Ge0.5", "cell": "one special quasirandom structure of 32 atoms", "unstrained_a_by_Vegards_law_A": 5.541, "mean_strain_in_plane_percent": -1.97, "strain_along_growth_axis_percent": 1.21, "mean_tensile_stress_in_plane_GPa": -3.2, "mean_bond_lengths_A": {"Ge–Ge": 2.419, "Si–Ge": 2.377, "Si–Si": 2.34}, "band_gap_eV": {"HSE06": 0.84, "HSE06 with spin–orbit coupling": 0.781}, "HSE06_valleys_above_conduction_edge_eV": {"Δ": [0.0, 0.0, 0.27], "X": [0.16, 0.16, 0.37], "L": [0.61, 0.61, 0.61, 0.61], "Γ": [1.84]}, "splitting_of_top_two_valence_bands_from_its_parents_under_this_strain_eV": 0.091, "small_cells_own_highest_level_above_the_valence_edge_eV": 0.003, "structure_before_relaxing": {"cell_A": [[7.682, 0.0, 0.0], [0.0, 7.682, 0.0], [0.0, 0.0, 11.291]], "symbols": ["Ge", "Si", "Ge", "Ge", "Ge", "Ge", "Si", "Ge", "Si", "Si", "Si", "Ge", "Si", "Ge", "Ge", "Ge", "Ge", "Si", "Si", "Si", "Ge", "Ge", "Ge", "Si", "Si", "Si", "Ge", "Si", "Si", "Ge", "Si", "Si"], "positions_A": [[0.0, 0.0, 0.706], [1.92, 0.0, 2.117], [1.92, 1.92, 3.528], [0.0, 1.92, 4.94], [0.0, 0.0, 6.351], [1.92, 0.0, 7.762], [1.92, 1.92, 9.174], [0.0, 1.92, 10.585], [0.0, 3.841, 0.706], [1.92, 3.841, 2.117], [1.92, 5.762, 3.528], [0.0, 5.762, 4.94], [0.0, 3.841, 6.351], [1.92, 3.841, 7.762], [1.92, 5.762, 9.174], [0.0, 5.762, 10.585], [3.841, 0.0, 0.706], [5.762, 0.0, 2.117], [5.762, 1.92, 3.528], [3.841, 1.92, 4.94], [3.841, 0.0, 6.351], [5.762, 0.0, 7.762], [5.762, 1.92, 9.174], [3.841, 1.92, 10.585], [3.841, 3.841, 0.706], [5.762, 3.841, 2.117], [5.762, 5.762, 3.528], [3.841, 5.762, 4.94], [3.841, 3.841, 6.351], [5.762, 3.841, 7.762], [5.762, 5.762, 9.174], [3.841, 5.762, 10.585]]}, "structure_after_relaxing": {"cell_A": [[7.682, 0.0, 0.0], [0.0, 7.682, 0.0], [0.0, 0.0, 11.216]], "symbols": ["Ge", "Si", "Ge", "Ge", "Ge", "Ge", "Si", "Ge", "Si", "Si", "Si", "Ge", "Si", "Ge", "Ge", "Ge", "Ge", "Si", "Si", "Si", "Ge", "Ge", "Ge", "Si", "Si", "Si", "Ge", "Si", "Si", "Ge", "Si", "Si"], "positions_A": [[0.0, 0.0, 0.758], [1.938, -0.028, 2.129], [1.951, 1.935, 3.479], [-0.03, 1.951, 4.885], [-0.0, -0.0, 6.312], [1.938, 0.031, 7.741], [1.95, 1.939, 9.139], [0.031, 1.951, 10.538], [0.0, 3.841, 0.753], [1.935, 3.868, 2.077], [1.951, 5.746, 3.479], [0.03, 5.731, 4.885], [-0.0, 3.841, 6.31], [1.935, 3.811, 7.681], [1.95, 5.745, 9.139], [-0.031, 5.731, 10.538], [3.841, -0.0, 0.699], [5.744, 0.028, 2.129], [5.731, 1.936, 3.479], [3.868, 1.95, 4.885], [3.841, -0.0, 6.253], [5.744, -0.031, 7.741], [5.732, 1.937, 9.139], [3.813, 1.95, 10.536], [3.841, 3.841, 0.7], [5.747, 3.814, 2.077], [5.731, 5.747, 3.479], [3.814, 5.732, 4.885], [3.841, 3.841, 6.257], [5.747, 3.871, 7.681], [5.732, 5.743, 9.139], [3.869, 5.732, 10.536]]}}, "second_layer": {"material": "Si0.9375Sn0.0625", "cell": "one special quasirandom structure of 32 atoms", "unstrained_a_by_Vegards_law_A": 5.5, "mean_strain_in_plane_percent": -1.24, "strain_along_growth_axis_percent": 0.89, "mean_tensile_stress_in_plane_GPa": -2.2, "mean_bond_lengths_A": {"Si–Si": 2.35, "Si–Sn": 2.513}, "band_gap_eV": {"HSE06": 0.889, "HSE06 with spin–orbit coupling": 0.846}, "HSE06_valleys_above_conduction_edge_eV": {"Δ": [0.0, 0.0, 0.15], "X": [0.14, 0.12, 0.23], "L": [1.04, 1.06, 1.06, 1.04], "Γ": [2.07]}, "splitting_of_top_two_valence_bands_from_its_parents_under_this_strain_eV": 0.062, "small_cells_own_highest_level_above_the_valence_edge_eV": 0.03, "structure_before_relaxing": {"cell_A": [[7.682, 0.0, 0.0], [0.0, 7.682, 0.0], [0.0, 0.0, 11.129]], "symbols": ["Si", "Si", "Si", "Si", "Si", "Si", "Si", "Si", "Si", "Si", "Si", "Si", "Si", "Si", "Si", "Si", "Si", "Si", "Si", "Si", "Si", "Sn", "Si", "Si", "Si", "Si", "Si", "Si", "Si", "Si", "Si", "Sn"], "positions_A": [[0.0, 0.0, 0.696], [1.92, 0.0, 2.087], [1.92, 1.92, 3.478], [0.0, 1.92, 4.869], [0.0, 0.0, 6.26], [1.92, 0.0, 7.651], [1.92, 1.92, 9.043], [0.0, 1.92, 10.434], [0.0, 3.841, 0.696], [1.92, 3.841, 2.087], [1.92, 5.762, 3.478], [0.0, 5.762, 4.869], [0.0, 3.841, 6.26], [1.92, 3.841, 7.651], [1.92, 5.762, 9.043], [0.0, 5.762, 10.434], [3.841, 0.0, 0.696], [5.762, 0.0, 2.087], [5.762, 1.92, 3.478], [3.841, 1.92, 4.869], [3.841, 0.0, 6.26], [5.762, 0.0, 7.651], [5.762, 1.92, 9.043], [3.841, 1.92, 10.434], [3.841, 3.841, 0.696], [5.762, 3.841, 2.087], [5.762, 5.762, 3.478], [3.841, 5.762, 4.869], [3.841, 3.841, 6.26], [5.762, 3.841, 7.651], [5.762, 5.762, 9.043], [3.841, 5.762, 10.434]]}, "structure_after_relaxing": {"cell_A": [[7.682, 0.0, 0.0], [0.0, 7.682, 0.0], [0.0, 0.0, 11.097]], "symbols": ["Si", "Si", "Si", "Si", "Si", "Si", "Si", "Si", "Si", "Si", "Si", "Si", "Si", "Si", "Si", "Si", "Si", "Si", "Si", "Si", "Si", "Sn", "Si", "Si", "Si", "Si", "Si", "Si", "Si", "Si", "Si", "Sn"], "positions_A": [[0.002, 0.002, 0.692], [1.902, 0.019, 2.108], [1.901, 1.94, 3.468], [0.016, 1.938, 4.826], [0.109, 0.015, 6.114], [1.897, 0.024, 7.591], [1.916, 1.925, 9.017], [0.019, 1.939, 10.433], [0.024, 3.839, 0.718], [1.903, 3.825, 2.11], [1.92, 5.743, 3.444], [0.017, 5.739, 4.826], [0.002, 3.817, 6.218], [1.902, 3.822, 7.6], [1.808, 5.765, 8.906], [0.031, 5.742, 10.426], [3.842, 0.115, 0.794], [5.782, 0.019, 2.108], [5.78, 1.921, 3.492], [3.822, 1.939, 4.828], [3.726, -0.001, 6.142], [5.775, 0.021, 7.607], [5.758, 2.033, 9.127], [3.817, 1.944, 10.442], [3.826, 3.732, 0.822], [5.784, 3.824, 2.11], [5.761, 5.762, 3.468], [3.822, 5.741, 4.828], [3.839, 3.839, 6.244], [5.781, 3.81, 7.608], [5.885, 5.638, 9.017], [3.82, 5.748, 10.427]]}}, "superlattice_before_relaxing": {"cell_A": [[7.682, 0.0, 0.0], [0.0, 7.682, 0.0], [0.0, 0.0, 33.471]], "symbols": ["Ge", "Si", "Ge", "Ge", "Ge", "Ge", "Si", "Ge", "Si", "Si", "Si", "Ge", "Si", "Ge", "Ge", "Ge", "Ge", "Si", "Si", "Si", "Ge", "Ge", "Ge", "Si", "Si", "Si", "Ge", "Si", "Si", "Ge", "Si", "Si", "Ge", "Si", "Ge", "Ge", "Si", "Si", "Si", "Ge", "Ge", "Si", "Si", "Si", "Si", "Si", "Ge", "Si", "Si", "Si", "Si", "Si", "Si", "Si", "Si", "Si", "Si", "Si", "Si", "Si", "Si", "Si", "Si", "Si", "Si", "Si", "Si", "Si", "Si", "Sn", "Si", "Si", "Si", "Si", "Si", "Si", "Si", "Si", "Si", "Sn", "Si", "Si", "Si", "Si", "Si", "Si", "Si", "Si", "Si", "Si", "Si", "Si", "Si", "Si", "Si", "Si"], "positions_A": [[0.0, 0.0, 0.758], [1.938, 7.654, 2.129], [1.951, 1.935, 3.479], [7.652, 1.951, 4.885], [7.682, 7.682, 6.312], [1.938, 0.031, 7.741], [1.95, 1.939, 9.139], [0.031, 1.951, 10.538], [0.0, 3.841, 0.753], [1.935, 3.868, 2.077], [1.951, 5.746, 3.479], [0.03, 5.731, 4.885], [7.682, 3.841, 6.31], [1.935, 3.811, 7.681], [1.95, 5.745, 9.139], [7.651, 5.731, 10.538], [3.841, 7.682, 0.699], [5.744, 0.028, 2.129], [5.731, 1.936, 3.479], [3.868, 1.95, 4.885], [3.841, 7.682, 6.253], [5.744, 7.651, 7.741], [5.732, 1.937, 9.139], [3.813, 1.95, 10.536], [3.841, 3.841, 0.7], [5.747, 3.814, 2.077], [5.731, 5.747, 3.479], [3.814, 5.732, 4.885], [3.841, 3.841, 6.257], [5.747, 3.871, 7.681], [5.732, 5.743, 9.139], [3.869, 5.732, 10.536], [0.0, 0.0, 11.974], [1.938, 7.654, 13.346], [1.951, 1.935, 14.695], [7.652, 1.951, 16.102], [0.0, 3.841, 11.969], [1.935, 3.868, 13.293], [1.951, 5.746, 14.695], [0.03, 5.731, 16.102], [3.841, 7.682, 11.915], [5.744, 0.028, 13.345], [5.731, 1.936, 14.695], [3.868, 1.95, 16.102], [3.841, 3.841, 11.916], [5.747, 3.814, 13.293], [5.731, 5.747, 14.695], [3.814, 5.732, 16.102], [0.002, 0.002, 17.516], [1.902, 0.019, 18.932], [1.901, 1.94, 20.292], [0.016, 1.938, 21.65], [0.109, 0.015, 22.938], [1.897, 0.024, 24.416], [1.916, 1.925, 25.841], [0.019, 1.939, 27.257], [0.024, 3.839, 17.542], [1.903, 3.825, 18.934], [1.92, 5.743, 20.268], [0.017, 5.739, 21.651], [0.002, 3.817, 23.042], [1.902, 3.822, 24.425], [1.808, 5.765, 25.73], [0.031, 5.742, 27.25], [3.842, 0.115, 17.619], [5.782, 0.019, 18.932], [5.78, 1.921, 20.317], [3.822, 1.939, 21.652], [3.726, 7.681, 22.966], [5.775, 0.021, 24.431], [5.758, 2.033, 25.952], [3.817, 1.944, 27.266], [3.826, 3.732, 17.647], [5.784, 3.824, 18.934], [5.761, 5.762, 20.292], [3.822, 5.741, 21.653], [3.839, 3.839, 23.069], [5.781, 3.81, 24.432], [5.885, 5.638, 25.841], [3.82, 5.748, 27.251], [0.002, 0.002, 28.613], [1.902, 0.019, 30.03], [1.901, 1.94, 31.39], [0.016, 1.938, 32.748], [0.024, 3.839, 28.64], [1.903, 3.825, 30.032], [1.92, 5.743, 31.365], [0.017, 5.739, 32.748], [3.842, 0.115, 28.716], [5.782, 0.019, 30.03], [5.78, 1.921, 31.414], [3.822, 1.939, 32.75], [3.826, 3.732, 28.744], [5.784, 3.824, 30.031], [5.761, 5.762, 31.39], [3.822, 5.741, 32.75]]}, "superlattice_after_relaxing": {"cell_A": [[7.682, 0.0, 0.0], [0.0, 7.682, 0.0], [0.0, 0.0, 33.471]], "symbols": ["Ge", "Si", "Ge", "Ge", "Ge", "Ge", "Si", "Ge", "Si", "Si", "Si", "Ge", "Si", "Ge", "Ge", "Ge", "Ge", "Si", "Si", "Si", "Ge", "Ge", "Ge", "Si", "Si", "Si", "Ge", "Si", "Si", "Ge", "Si", "Si", "Ge", "Si", "Ge", "Ge", "Si", "Si", "Si", "Ge", "Ge", "Si", "Si", "Si", "Si", "Si", "Ge", "Si", "Si", "Si", "Si", "Si", "Si", "Si", "Si", "Si", "Si", "Si", "Si", "Si", "Si", "Si", "Si", "Si", "Si", "Si", "Si", "Si", "Si", "Sn", "Si", "Si", "Si", "Si", "Si", "Si", "Si", "Si", "Si", "Sn", "Si", "Si", "Si", "Si", "Si", "Si", "Si", "Si", "Si", "Si", "Si", "Si", "Si", "Si", "Si", "Si"], "positions_A": [[-0.005, -0.013, 0.722], [1.935, 7.656, 2.102], [1.947, 1.938, 3.454], [7.649, 1.954, 4.871], [7.682, 7.683, 6.307], [1.939, 0.033, 7.746], [1.951, 1.942, 9.153], [0.033, 1.955, 10.56], [-0.001, 3.857, 0.695], [1.934, 3.87, 2.038], [1.953, 5.745, 3.454], [0.036, 5.73, 4.874], [7.683, 3.841, 6.305], [1.936, 3.809, 7.684], [1.95, 5.743, 9.151], [7.651, 5.727, 10.56], [3.848, 7.682, 0.679], [5.748, 0.017, 2.113], [5.735, 1.941, 3.448], [3.87, 1.952, 4.863], [3.841, 7.685, 6.247], [5.744, 7.651, 7.746], [5.732, 1.939, 9.153], [3.812, 1.954, 10.558], [3.844, 3.844, 0.656], [5.75, 3.827, 2.042], [5.731, 5.744, 3.47], [3.811, 5.731, 4.874], [3.841, 3.839, 6.25], [5.747, 3.871, 7.684], [5.73, 5.74, 9.153], [3.867, 5.728, 10.558], [0.002, 0.0, 11.996], [1.938, 7.652, 13.376], [1.951, 1.925, 14.741], [7.651, 1.918, 16.156], [0.0, 3.84, 12.008], [1.935, 3.869, 13.344], [1.949, 5.755, 14.747], [0.016, 5.762, 16.152], [3.838, 7.682, 11.936], [5.743, 0.031, 13.365], [5.73, 1.922, 14.741], [3.868, 1.919, 16.16], [3.84, 3.84, 11.954], [5.746, 3.81, 13.34], [5.73, 5.76, 14.724], [3.824, 5.761, 16.15], [-0.002, -0.003, 17.571], [1.933, -0.002, 18.911], [1.939, 1.95, 20.234], [0.019, 1.943, 21.577], [0.111, 0.029, 22.903], [1.89, 0.029, 24.403], [1.915, 1.924, 25.837], [0.024, 1.942, 27.258], [-0.014, 3.842, 17.556], [1.933, 3.84, 18.858], [1.926, 5.728, 20.249], [0.022, 5.735, 21.638], [0.003, 3.803, 23.016], [1.896, 3.817, 24.415], [1.805, 5.766, 25.719], [0.036, 5.74, 27.25], [3.842, -0.007, 17.523], [5.748, -0.012, 18.918], [5.742, 1.92, 20.272], [3.819, 1.942, 21.648], [3.721, 7.682, 22.96], [5.78, 0.025, 24.42], [5.759, 2.035, 25.954], [3.812, 1.948, 27.271], [3.854, 3.846, 17.51], [5.748, 3.851, 18.917], [5.753, 5.76, 20.305], [3.815, 5.735, 21.655], [3.838, 3.836, 23.069], [5.786, 3.805, 24.424], [5.889, 5.636, 25.837], [3.816, 5.746, 27.254], [0.005, 0.003, 28.611], [1.897, 0.023, 30.037], [1.887, 1.914, 31.441], [0.001, 1.938, 32.822], [0.038, 3.839, 28.648], [1.895, 3.822, 30.085], [1.917, 5.771, 31.402], [-0.009, 5.747, 32.762], [3.842, 0.12, 28.723], [5.79, 0.027, 30.031], [5.799, 1.928, 31.425], [3.843, 1.939, 32.75], [3.811, 3.73, 28.764], [5.791, 3.819, 30.023], [5.767, 5.759, 31.37], [3.853, 5.746, 32.744]]}, "run_times": ["r²SCAN+rVV10 relaxation of a strained layer in VASP, 2 runs (32 atoms): 824 to 933 s each on 16 vCPUs (Intel Xeon).", "r²SCAN and HSE06 levels of a strained layer in VASP, 2 runs (32 atoms): 352 to 1,460 s each on 16 vCPUs (Intel Xeon).", "r²SCAN levels of a strained layer, without and with spin–orbit coupling, in VASP, 2 runs (32 atoms): 290 to 631 s each on 16 vCPUs (AMD EPYC, Intel Xeon).", "r²SCAN relaxation of the superlattice in VASP (96 atoms): 1,005 s on 60 vCPUs (AMD EPYC)."]}